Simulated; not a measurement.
{"formula": "YRuAl4", "space_group": "Pmma", "property": "electric field gradients and quadrupole couplings", "method": {"name": "r²SCAN", "program": "dft", "known_error": "In our tests on 74 crystals, 83 quadrupole couplings of various elements lay typically 10% from the measured ones, and within 25% four times in five, though small ones can be far off."}, "notes": ["The gradients are for atoms at rest. Vzz is the tensor's principal value of largest size. A coupling is the size of eQVzz/h, for the isotope's tabulated quadrupole moment Q (Stone, IAEA, INDC(NDS)-0833, 2021). A site's number counts its element's sites in the structure's order."], "caution": "Some of these results are doubtful; see the notes after them.", "structure": {"cell": {"a": 7.735, "b": 4.097, "c": 6.834}, "sites": [["Y", "2e", 0.25, 0, 0.3764], ["Ru", "2e", 0.25, 0, 0.8025], ["Al", "2a", 0, 0, 0], ["Al", "2f", 0.25, 0.5, 0.0414], ["Al", "4j", 0.0659, 0.5, 0.6917]], "relaxed_in": "r²SCAN", "starting_structure": "a calculated one from the Alexandria database"}, "values": {"sites": {"Y": {"Vzz_1e21_V_per_m2": 5.94, "asymmetry": 0.83}, "Ru": {"Vzz_1e21_V_per_m2": -2.45, "asymmetry": 0.15, "isotope": "101Ru", "quadrupole_coupling_size_MHz": 27.2, "highest_NQR_line_MHz": 8.14}, "Al1": {"Vzz_1e21_V_per_m2": -6.0, "asymmetry": 0.0, "Vzz_axis": "towards a neighbouring Ru", "isotope": "27Al", "quadrupole_coupling_size_MHz": 21.3, "highest_NQR_line_MHz": 6.38}, "Al2": {"Vzz_1e21_V_per_m2": 2.33, "asymmetry": 0.56, "Vzz_axis": "along a", "isotope": "27Al", "quadrupole_coupling_size_MHz": 8.24, "highest_NQR_line_MHz": 2.34}, "Al3": {"Vzz_1e21_V_per_m2": 2.02, "asymmetry": 0.77, "Vzz_axis": "at 88° to its shortest bond (to Ru)", "isotope": "27Al", "quadrupole_coupling_size_MHz": 7.17, "highest_NQR_line_MHz": 1.97}}}, "ground_state": {"method": "r²SCAN", "program": "dft", "energy_above_hull_meV_per_atom": 56, "magnetic_order": "none"}, "notes_on_the_results": {"notes": ["By Löwdin's projections, Al1's p orbital along the axis of Vzz holds 0.81 electrons, and the two across it 0.65 each on average; Al2's p orbital along the axis of Vzz holds 0.66 electrons, and the two across it 0.77 each on average; Al3's p orbital along the axis of Vzz holds 0.70 electrons, and the two across it 0.77 each on average. These counts move charge from anions to cations, so they compare only between sites with like neighbours, and to about 0.03 electron. In our tests an imbalance of under 0.2 electron followed the gradient poorly.", "At Y and Ru, a coarser mesh of k-points may change the gradient by up to a quarter, or by 0.04 × 10²¹ V/m² where it is small.", "Where the asymmetry is near 1, Vzz's sign and axis say little."]}, "run_times": {"this_property": ["r²SCAN single point with electric field gradients, 2 runs (12 atoms): 9 s (420 k-points) and 10 s (896 k-points) on 16 vCPUs (AMD EPYC).", "r²SCAN single point (12 atoms, 420 k-points): 9 s on 16 vCPUs (AMD EPYC).", "Together these used 7.5 vCPU-minutes."]}}